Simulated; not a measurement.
{"property": "capture of carriers at a defect's level", "host": "wurtzite GaN", "formula": "GaN", "space_group": "P6_3mc", "defect": "Be on a site of Ga next to Cd on a site of Ga", "symbol": "Be_Ga–Cd_Ga", "level": "(+1/0)", "series": ["Capture at the levels of Be_Ga–Cd_Ga in wurtzite GaN", "Capture at the (+1/0) level of Be_Ga in wurtzite GaN, alone and with a neighbouring defect", "Capture at the (+1/0) level of Cd_Ga in wurtzite GaN, alone and with a neighbouring defect"], "method": "Every value is calculated by DFT, and not measured, in our plane-wave PAW DFT code. Each is under its method's name: the screened hybrid HSE06; DD-r²SCAN, which is r²SCAN with a share of 1/ε∞ = 0.184 of unscreened exact exchange; the middle-range hybrid HISS; or plain r²SCAN, whose gap is too narrow. The cell has 156 sites, on r²SCAN's lattice, with one mean-value k-point and smooth cutoffs centred on 480 eV (HSE06 and HISS) and 510 eV (DD-r²SCAN and r²SCAN). Each charge's start came from a search of many sites, shapes and spins in r²SCAN and HSE06, on an earlier build. HSE06 relaxed those starts. To find two states that a downhill path joins, one charge's structure is then given the other charge and relaxed. Each method relaxed both states at those spins, and followed each along the line through the minima, with closed shells kept unpolarised. Lower electronic states were searched for at both minima's structures, and not at the other points. The points take a looser SCF tolerance than the default, which moved a test's energy by under 0.2 meV. Where the carrier leaves its orbital on the defect, the difference of the two curves is extended as a straight line. Levels have Kumagai and Oba's correction (Phys. Rev. B 89, 195205), and count from that method's own band edges. The ions beyond the cell are added, as a second vibration that a point charge displaces, to the relaxation energies, Huang–Rhys factors, light, barriers and cross-sections. Cross-sections follow Alkauskas, Yan and Van de Walle (Phys. Rev. B 90, 075202), on each method's anharmonic curves. All take HSE06's electron–phonon coupling with the bands within 26 meV of the edge, uncorrected for the cell's charge, and a point charge's Sommerfeld factor at HSE06's harmonic mean mass. That analysis is by our own code. There is no spin–orbit coupling, dispersion term, vibrational entropy or narrowing of the gap by vibrations.", "lab_check": {"result": "This kind missed most of the marks that were set before it was compared with measurements. Only its levels passed. The figures are HSE06's, mostly for Si, Ge and GaN, and no gate oxide or silicon nitride was checked.", "levels": "Passed in HSE06 and DD-r²SCAN, and missed in the other two. 55 of 57 were found, and missed by 0.13 eV on average (10% of the gap), and by up to 0.67. DD-r²SCAN's missed by 0.13, HISS's by 0.18 and r²SCAN's by 0.28. Differences within a host missed by 0.14 eV, which is 90% of their mean size, though those over 0.2 eV had the right sign in 93% of pairs. The only three in oxides (Ga₂O₃ and ZnO) were all about 0.4 eV too shallow (34 to 71% of their depth). HSE06's gaps of GaN and AlN are 8% too narrow, and the other hybrids' 5 to 16% too wide. Oxides' gaps may be further off.", "relaxation_energies": "Missed. 20 were too large by 0.17 eV on average (53% of the measured mean), as an offset and not a factor, and the other hybrids' were larger still. In GaN about 0.07 eV of that comes from how the measured ones are defined. Changes within a host were good to 28%, and those over 0.1 eV had the right sign in 96% of pairs. Ten phonon energies were 37% too low, largely as they leave out the ions beyond the cell.", "light": "Missed. All 16 energies were too low, by 0.45 eV on average (17%; DD-r²SCAN's missed by 12% and HISS's by 11%) and by up to 1.3 in ZnO, though changes over 0.2 eV within a host all had the right sign. Ten widths in GaN were within 11% on average, but their order was unreliable.", "cross_sections": "Missed badly. 30 of 44 got a value. The 16 that release under three times their relaxation energy were off by a median factor of 10, and by up to 10⁵. The other 14 were off by a median factor of about 6,000, and by up to 10¹⁰ or more, nearly all too low, as were all 7 at attractive centres.", "barriers": "Missed. The cross-sections' own had a value for only 11, which missed by 0.02 eV on average, or as much as their size. Of the 16 classical barriers on the curves, 8 were under 0.1 eV, and the rest were 0.12 to 2.3 eV. So a high barrier or a small cross-section here doesn't show that the real capture is slow."}, "known_error": "A random sample, of 69 levels of 25 defects, was repeated in HSE06 in a cell about twice as large, at one k-point. In gaps over 2 eV the levels moved by 0.3% of the gap on average, the relaxation energies by 1.5% of their mean and the barriers by 5% of theirs. In narrower gaps those were 1.3%, 7% and 27%, the last mostly in a few cases. Cross-sections typically moved under twofold, but at worst by over 10⁵ (in Ge). By the later, fuller set of those repeats, about one in nine distances between the minima, and one in seven Huang–Rhys factors, moved by 10% or more. Searching 26 crossings in all coordinates changed their barriers by about 20% of their mean, and lowered 5 by over 0.1 eV. In a small cell, VASP's HSE06 repeated 172 sums of the two relaxation energies to 0.3% of their mean in the wider gaps, and to 0.5% in the narrower. In one more it ended in another electronic state, and was 55% higher. A barrier that rests on an extended curve is rough. Searching 61 defects again, with three times the random moves, found a lower state at 7 of their 183 stable charges (4%).", "definitions": "Q is the mass-weighted distance along the straight line from the higher charge's minimum (x = 0) to the lower's (x = 1). A charge's relaxation energy is its energy at the other's structure above its own minimum. Its phonon energy is from the cell's curvature along Q about that minimum, and its Huang–Rhys factor counts the phonons in its relaxation. A barrier on the curves is the least classical energy at which the two states meet, with the carrier at its band's edge. Tunnelling or a crossing off the line can make a real activation energy far lower, and a repulsive centre's field adds to it. Marcus's is (released − λ)²/4λ, for the mean relaxation energy λ, where the two are within twofold. A capture is inverted if it releases more than the final charge's relaxation energy. Light's energies are vertical ones, between the level and that band's edge. They're given where they lie in the gap and both charges keep the carrier on the defect, and don't show that it glows. A width is at half height, for a Gaussian. It takes one vibration along the line for all those in the cell, and so is narrower than they would give wherever soft and stiff ones both take part. A cross-section is for direct capture by many phonons alone, into one final structure, and is the coefficient over √(3kT/m), with the density-of-states mass. It leaves out capture through excited or hydrogen-like states, other vibrations, Auger capture and light, so a real one can be far larger. The carrier is taken to be in its band, though many oxides trap holes by themselves. A host's atom between the sites, with an empty site beside it, has sometimes just swung aside by about 1 Å, with its bonds whole. A small v is a vacancy.", "notes_with_values_in_HSE06_unless_they_name_another_method": ["Some of these results are doubtful; see the notes after them."], "band_gap_eV": {"HSE06": 3.21, "DD-r²SCAN": 3.69, "HISS": 4.06, "r²SCAN": 2.36}, "level_above_valence_band_eV": {"HSE06": 0.52, "DD-r²SCAN": 0.72, "HISS": 0.89, "r²SCAN": -0.04}, "distance_between_the_minima_u½Å": {"HSE06": 2.18, "DD-r²SCAN": 2.19, "HISS": 2.23, "r²SCAN": 2.02}, "longest_move_of_an_atom_Å": {"HSE06": 0.16, "DD-r²SCAN": 0.17, "HISS": 0.15, "r²SCAN": 0.18}, "part_of_each_relaxation_energy_from_ions_beyond_the_cell_eV": 0.14, "states": [{"charge": 1, "net_spin_μB": 1, "structure_in_HSE06": "One Be lies 0.35 Å from a 4-fold site of Ga, with 4 N at 1.66 to 1.92 Å. One Cd lies on a 4-fold site of Ga, with 3 N at 2.13 to 2.14 Å. Those two atoms are 3.21 Å apart. Of the host's other atoms, these have drawn together: N–N from 3.18 to 1.38 Å. Of the host's other atoms, these have drawn apart: Ga–N from 1.95 to 3.25 Å.", "relaxation_is_a_rough_one_from_an_extended_curve_in": "HSE06, DD-r²SCAN and r²SCAN", "relaxation_energy_eV": {"HSE06": 0.95, "DD-r²SCAN": 1.0, "HISS": 1.12, "r²SCAN": 0.95}, "phonon_energy_meV": {"HSE06": 45, "DD-r²SCAN": 47, "HISS": 47, "r²SCAN": 44}, "Huang_Rhys_factor": {"HSE06": 20.0, "DD-r²SCAN": 20.0, "HISS": 22.0, "r²SCAN": 20.0}}, {"charge": 0, "net_spin_μB": 0, "structure_in_HSE06": "One Be lies on a 4-fold site of Ga, with 4 N at 1.72 to 1.75 Å. One Cd lies on a 4-fold site of Ga, with 4 N at 2.15 to 2.63 Å. Those two atoms are 3.10 Å apart. Of the host's other atoms, these have drawn together: N–N from 3.18 to 1.59 Å. Of the host's other atoms, these have drawn apart: Ga–N from 1.95 to 3.02 Å.", "relaxation_energy_eV": {"HSE06": 1.09, "DD-r²SCAN": 1.15, "HISS": 1.22, "r²SCAN": 0.98}, "phonon_energy_meV": {"HSE06": 40, "DD-r²SCAN": 40, "HISS": 42, "r²SCAN": 38}, "Huang_Rhys_factor": {"HSE06": 26.0, "DD-r²SCAN": 27.0, "HISS": 27.0, "r²SCAN": 23.0}}], "electron_capture": {"reaction": "Be_Ga–Cd_Ga(+1) + e⁻ → Be_Ga–Cd_Ga(0)", "centre": "attractive", "energy_released_eV": {"HSE06": 2.7, "DD-r²SCAN": 2.97, "HISS": 3.16, "r²SCAN": 2.4}, "Marcus's_barrier_eV": {"HSE06": 0.69, "DD-r²SCAN": 0.83, "HISS": 0.85, "r²SCAN": 0.54}, "emitted_light_eV": {"HSE06": 1.61, "DD-r²SCAN": 1.82, "HISS": 1.94, "r²SCAN": 1.43}, "its_width_at_0_K_eV": {"HSE06": 0.54, "DD-r²SCAN": 0.55, "HISS": 0.57, "r²SCAN": 0.53}, "doubts_on_the_cross_section": "The coupling along the line is very weak, as it is where symmetry forbids it, so other vibrations, or a band just past the edge, may carry the capture. An attractive centre often captures much faster through its hydrogen-like states.", "direct_multiphonon_cross_section_at_300_K_cm²": {"HSE06": 1.1e-23, "DD-r²SCAN": "under 1e-24", "HISS": "under 1e-24", "r²SCAN": 1.2e-22}, "in_HSE06": {"coupling_eV_per_u½Å": 0.002, "coupling_taken_at": "Be_Ga–Cd_Ga(+1)", "Sommerfeld_factor_at_300_K": 7.4, "coefficient_at_300_K_cm³_per_s": 3e-16, "cross_section_cm²": {"150 K": 3.4e-24, "450 K": 6.2e-23}, "its_activation_energy_near_300_K_eV": 0.09}}, "hole_capture": {"reaction": "Be_Ga–Cd_Ga(0) + h⁺ → Be_Ga–Cd_Ga(+1)", "centre": "neutral", "energy_released_eV": {"HSE06": 0.52, "DD-r²SCAN": 0.72, "HISS": 0.89, "r²SCAN": -0.04}, "barrier_rests_on_an_extended_curve_in": "DD-r²SCAN, HISS and r²SCAN", "barrier_on_the_curves_eV": {"HSE06": 0.06, "DD-r²SCAN": 0.02, "HISS": 0.02}, "Marcus's_barrier_eV": {"HSE06": 0.06, "DD-r²SCAN": 0.03, "HISS": 0.02, "r²SCAN": 0.26}, "absorbed_light_that_frees_the_carrier_eV": {"HSE06": 1.61, "DD-r²SCAN": 1.87, "HISS": 2.12, "r²SCAN": 0.94}, "direct_multiphonon_cross_section_at_300_K_cm²": {"HSE06": 9.9e-16, "DD-r²SCAN": 4.3e-15, "HISS": 3.7e-15, "r²SCAN": 3.4e-19}, "its_range_among_the_hybrids_in_decades": 0.6, "in_HSE06": {"coupling_eV_per_u½Å": 0.028, "coupling_taken_at": "Be_Ga–Cd_Ga(+1)", "Sommerfeld_factor_at_300_K": 1.0, "coefficient_at_300_K_cm³_per_s": 9.9e-09, "cross_section_cm²": {"150 K": 8e-16, "450 K": 1.1e-15}, "its_activation_energy_near_300_K_eV": 0.01}}, "agreement_between_methods": {"the_level_lies": {"in the gap's lower half": "HSE06, DD-r²SCAN and HISS", "outside the gap": "r²SCAN"}, "the_lower_barrier_on_the_curves_is": {"the hole's": "HSE06, DD-r²SCAN, HISS and r²SCAN"}, "the_electron's_capture_is": {"inverted": "HSE06, DD-r²SCAN, HISS and r²SCAN"}, "the_hole's_capture_is": {"not inverted": "HSE06, DD-r²SCAN, HISS and r²SCAN"}, "range_of_λ_among_the_hybrids_as_percent_of_its_mean": 14}, "atoms_in_HSE06": {"orbital_that_takes_the_carrier": "By Löwdin's projections at x = 0.5 and one k-point, which can make like atoms differ, it has 34% on N4 (mostly p) and 32% on N3 (mostly p), and 3% on the half of the atoms that is furthest from the defect.", "bonds_and_near_distances_that_change_most_Å_from_+1_to_0": ["N4–Cd1 2.879 → 2.635", "N3–N4 1.383 → 1.594", "N4–Be1 1.919 → 1.747", "N3–Be1 1.882 → 1.720", "N1–Be1 1.659 → 1.739", "N2–Be1 1.667 → 1.743"], "columns": "atom | place at x = 0, in Å from the defect's middle | move to x = 1, in Å | moments at x = 0 and 1, in μB | Bader charges likewise", "nearest_atoms": ["Be1 | 1.60 0.13 0.09 | 0.00 -0.11 -0.06 | 0.05 0.00 | 1.71 1.70", "N1 | 1.59 1.60 -0.69 | -0.01 0.01 0.00 | 0.01 0.00 | -1.88 -1.83", "N2 | 1.59 -0.11 1.74 | -0.01 -0.01 0.03 | 0.02 0.00 | -1.87 -1.83", "N3 | 2.27 -1.32 -0.90 | 0.12 0.09 0.06 | 0.34 0.00 | -0.99 -1.27", "N4 | 0.88 -1.33 -0.92 | -0.10 0.09 0.06 | 0.36 0.00 | -0.97 -1.26", "N5 | -1.56 1.87 -0.81 | 0.00 0.00 0.00 | 0.00 0.00 | -1.64 -1.65", "N6 | -1.57 -0.17 2.04 | 0.00 0.00 0.00 | 0.01 0.00 | -1.63 -1.64", "N7 | -3.32 -1.18 -0.81 | 0.03 0.01 0.01 | 0.00 0.00 | -1.63 -1.64"]}, "curves_in_HSE06": {"columns": "x | Q in u½Å | the cell's energy in eV above its own minimum, of Be_Ga–Cd_Ga(+1) | of Be_Ga–Cd_Ga(0). Brackets mark a point that the curve leaves out, as one charge's electrons are changing their state there or before it, and a dash one that wasn't obtained.", "points": ["-1.28 | -2.78 | 2.642 | 5.768", "-0.98 | -2.14 | 1.435 | 4.186", "-0.68 | -1.48 | 0.631 | 2.887", "-0.37 | -0.80 | 0.171 | 1.847", "0.00 | 0.00 | 0.000 | 0.949", "0.25 | 0.54 | 0.066 | 0.523", "0.50 | 1.09 | 0.246 | 0.228", "0.75 | 1.63 | 0.496 | 0.056", "1.00 | 2.18 | (0.625) | 0.000", "1.39 | 3.03 | (0.773) | 0.135", "1.83 | 3.99 | (1.227) | 0.593", "2.29 | 4.98 | (2.016) | 1.389", "2.78 | 6.05 | (3.187) | 2.565"]}, "host_crystal": {"primitive_cell_Å": ["3.1839 0.0000 0.0000", "-1.5920 2.7574 0.0000", "0.0000 0.0000 5.1846"], "supercell_matrix": [[3, -1, 1], [-2, -3, 2], [1, -2, -2]], "nearest_image_Å": 12.6, "means_over_directions_in_r²SCAN": {"optical_permittivity": 5.43, "static_permittivity": 9.95, "mean_longitudinal_optical_phonon_meV": 91}, "masses_of_one_band_and_valley_in_HSE06": {"electron": {"density_of_states": 0.2, "harmonic_mean": 0.2}, "hole": {"density_of_states": 1.4, "harmonic_mean": 0.51}}}, "notes_on_the_results": {"notes_with_values_in_HSE06_unless_they_name_another_method": ["Be_Ga–Cd_Ga(0) is never the lowest charge (a negative U), by at least 0.03 eV: +1 and -1 are equal at 0.48 eV from the valence band's edge.", "In r²SCAN the search's lowest Be_Ga–Cd_Ga(0) had a net spin of 2 μB, but that method's values here are at HSE06's spin.", "In HISS and r²SCAN the carrier changes its orbital on the defect between the minima. The curves keep to one orbital, so barriers beyond that change are less sure.", "In r²SCAN the level lies outside the gap, so one of the two charges would give up its carrier to a band."]}, "run_times": ["HSE06 relaxation and search for lower electronic states in our DFT code, 3 runs (156 atoms): 23 to 29 s each on one H100.", "HSE06 in our DFT code: both charges' relaxations, the points of both curves, and the searches for lower electronic states (156 atoms): 245 s on one H100.", "HSE06 relaxation of the perfect supercell, and band edges in the primitive cell, in our DFT code (156 atoms): 19 s on one H200.", "HSE06 electron–phonon couplings with the band edges in our DFT code (156 atoms): 129 s on one H100.", "DD-r²SCAN in our DFT code: both charges' relaxations, the points of both curves, and the searches for lower electronic states (156 atoms): 250 s on one H100.", "DD-r²SCAN relaxation of the perfect supercell, and band edges in the primitive cell, in our DFT code (156 atoms): 17 s on one H200.", "HISS in our DFT code: both charges' relaxations, the points of both curves, and the searches for lower electronic states (156 atoms): 286 s on one H100.", "HISS relaxation of the perfect supercell, and band edges in the primitive cell, in our DFT code (156 atoms): 28 s on one H200.", "r²SCAN in our DFT code: both charges' relaxations, the points of both curves, and the searches for lower electronic states (156 atoms): 902 s on 32 vCPUs (AMD EPYC 9755).", "r²SCAN relaxation of the perfect supercell, and band edges in the primitive cell, in our DFT code (156 atoms): 12 s on one H200."]}